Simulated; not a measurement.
{"step": "(CH3)2NNH2* → CH3N(CH2)NH2* + H*", "covered_by": "CH2CHCH2*, 3 in the cell, or 2.7 a nm²", "face": "Mo(110)", "about": "Part of a network of reactions for the thermal atomic layer deposition of Mo on itself. The slab was cut from the crystal at rev-vdW-DF2's lattice (a = 3.149 Å), and is 6.7 Å thick, with its lowest 50% of atoms held. In rev-vdW-DF2's tests of this slab with Cl, CO and an adatom, a finer k-mesh than the energies' moved an energy of adsorption by up to 0.03 eV (1.5%), a wider cell (where the site was the same) by 0.02 eV (0.8%), and more held layers by 0.02 eV (0.9%), where the percentages are of those energies' mean size. ", "method": "Plane-wave PAW DFT in our DFT code. rev-vdW-DF2 made the structures and vibrations, from starts that learned potentials proposed, and r²SCAN+rVV10, optB88-vdW and RPBE are single points on those structures. optB88-vdW is close kin to rev-vdW-DF2, so their agreement shows little. RPBE has no dispersion, so it binds large fragments too weakly, to the slab and to each other. A star marks what is adsorbed. Energies are electronic, with no zero-point energy unless they say so. PET-MAD ran with D3 dispersion. The slab is Mo64, with its lowest 32 atoms held, in a cell of 1.12 nm² by 25 Å, with a dipole correction. Its k-mesh is 2×2 shifted for structures and 3×3 for energies, which are extrapolated from a Gaussian smearing of 0.2 eV. Each energy had a search for lower electronic states. rev-vdW-DF2's also tested for a magnet, and the other methods have spin only where it found one. In a bond or a structure the slab's atoms are marked (s) and the layer's (l), and z is from the slab's highest atom under the layer alone. Atoms count as bonded within 1.22 times the sum of their covalent radii plus 0.1 Å, and hollows of different stacking aren't told apart. Wavenumbers are with the slab held still, so by the reduced mass the stretch of a bond to one of its atoms is too low, by up to about half where that atom is much the lighter. The layer is held still too, so the stretch of a heavy atom's bond to one of its light atoms can be several times too low. The layer's copies are spectators, and whatever the equation names is added to them. Every structure has that same count, which stay whole on the slab but are arranged anew, and its energy is taken against the layer alone, as its own search arranged it, which needn't be the lowest way. What is added can squeeze the spectators into the rest of a small cell, which can cost more than on a wide face at this coverage. Only a metal atom that is added, bare or in a complex, may bond to spectators, and not if one of its ligands is their like. Any other bond to one counts as another species, and so as another step. Whether such a layer would form, or last at a process's temperature, isn't tested here. Each reactant and product is at its lowest found, in a cell of its own with the whole layer.", "the_layer_alone_in_rev-vdW-DF2": {"copies_by_their_bonds": {"C to 1 Mo; C to 2 Mo; C to 3 Mo; H to 1 Mo (×2)": 2, "C to 1 Mo; C to 3 Mo (×2); H to 1 Mo (×2)": 1}}, "search": "The learned potential PET-MAD began 18 scans and 40 guesses with the bonds half made, tried tops in 64 further arrangements of the spectators, and refined the lowest. DFT tried 3 of its lowest paths, and a lower one may exist. Moves between sites, of the spectators too, are taken to be faster than the step.", "known_errors": ["Against 15 barriers of small molecules on Ru, Rh, Ir and NiAl, derived from measurements (three are those of functionals that match molecular beams, one of them RPBE), the mean absolute error was 0.41 eV (46% of the mean size) in rev-vdW-DF2, 0.50 (55%) in r²SCAN+rVV10, 0.35 (39%) in optB88-vdW and 0.16 (18%) in RPBE. On average rev-vdW-DF2 put the 7 from the gas 0.56 eV (77%) too low, the 5 splittings on the surface 0.29 eV (31%) too low and the 3 recombinations 0.28 eV (22%) too high. In rev-vdW-DF2, 29 differences between them of over 0.2 eV (0.87 on average) were 58% off, and 86% had the right sign. So rev-vdW-DF2 missed our pass mark (0.2 eV and 25%, with differences under 50% off and 85% right in sign). RPBE met it. Trends between faces are barely tested. No measured case had a halogen, a precursor or a large ligand, or was on Mo or a silicide.", "That check is of clean faces. Among spectators only two values were checked, water's binding among O on Ru and CO's barrier to burning among O on Rh (with 0.44 of a layer, against the measured 0.5), and the mean absolute error was 0.18 eV (20% of the mean size) in rev-vdW-DF2, 0.33 (37%) in r²SCAN+rVV10, 0.18 (21%) in optB88-vdW and 0.27 (30%) in RPBE. These are too few for a pass.", "A lower arrangement may exist. A fragment that is no step's reactant has seldom had such a start.", "Of 161 random states and tops on covered faces, a search twice as long from another seed found one lower by over 0.1 eV for 29 (18%), by 1.12 eV at most, and only a higher one for 25. It found one for 1 of the 2 that had none.", "In 14 random cases with no spin in the narrower cells, VASP's r²SCAN+rVV10 gave the saddles' heights over their two ends within 0.008 eV of this program's on average (1.0% of their mean size), and 0.04 eV at worst."], "outcome": "The top is a saddle that was converged on DFT's forces, with a negative curvature along its mode. DFT relaxations from its two sides gave the structures before and after it. Those could stop at 0.05 eV/Å, so either may be a shelf and no true minimum.", "top_above_the_reactants_eV": {"covered": {"rev-vdW-DF2": 0.41, "r²SCAN+rVV10": 0.39, "optB88-vdW": 0.49, "RPBE": 0.9, "range": "0.51 eV, 93% of their mean size (0.10 eV without RPBE)"}, "clean": {"rev-vdW-DF2": 0.5, "r²SCAN+rVV10": 0.52, "optB88-vdW": 0.58, "RPBE": 0.63}}, "top_above_the_free_molecule_eV": {"covered": {"rev-vdW-DF2": -0.59, "r²SCAN+rVV10": -0.71, "optB88-vdW": -0.59, "RPBE": 0.94, "range": "1.65 eV, 233% of their mean size (0.12 eV without RPBE)", "signs": "differ, but only by RPBE's"}, "clean": {"rev-vdW-DF2": -1.28, "r²SCAN+rVV10": -1.46, "optB88-vdW": -1.22, "RPBE": 0.02}}, "rise_of_the_top_from_the_clean_face_eV": {"rev-vdW-DF2": 0.7, "r²SCAN+rVV10": 0.74, "optB88-vdW": 0.63, "RPBE": 0.92, "range": "0.29 eV, 39% of their mean size (0.11 eV without RPBE)", "signs": "agree"}, "rates": {"about": "By transition-state theory, at kT/h over the highest in free energy of the top and the two sides, with no tunnelling, diffusion or count of equivalent paths. Where two fragments meet, a constant is per site, and is to be multiplied by both coverages. The adsorbate's atoms vibrate harmonically on a rigid slab, with imaginary modes and those under 50 cm⁻¹ raised to that, which understates the entropy of what is loosely bound. They leave out the layer's own vibrations and the entropy of its arrangements. The products apart have no energy here, so no rise to them is counted.", "°C": [200, 300, 400], "forward": {"rev-vdW-DF2_zero_point_change_to_the_top_eV": -0.15, "rev-vdW-DF2_prefactor_over_the_top_at_300_°C_per_s": "4.3e+11", "log10_rate_constant_per_s": {"rev-vdW-DF2": [8.9, 9.4, 9.7], "r²SCAN+rVV10": [9.0, 9.5, 9.8], "optB88-vdW": [7.9, 8.6, 9.1], "RPBE": [3.6, 5.0, 6.0], "range": [5.4, 4.5, 3.8], "range_without_RPBE": [1.1, 0.9, 0.7]}}, "from_the_gas": {"about": "Of an ideal gas that is trapped at every collision, and then either leaves or takes this step, on 15 sites a nm². It assumes a free way to where the path begins, which may be a ready hole in the layer, so the real chance may be orders of magnitude lower.", "collisions_per_site_and_s_at_10_Pa": [10000.0, 9500.0, 8700.0], "log10_chance_per_collision_if_the_way_in_is_free": {"rev-vdW-DF2": [0.0, -0.2, -0.6], "r²SCAN+rVV10": [0.0, 0.0, -0.1], "optB88-vdW": [0.0, -0.2, -0.5], "RPBE": [-14.8, -13.1, -11.9], "range": [14.8, 13.1, 11.8], "range_without_RPBE": [0.0, 0.2, 0.5]}}}, "in_rev-vdW-DF2": {"apart": {"(CH3)2NNH2*": "N to 1 Mo", "H*": "H to 3 Mo"}, "along_the_path": {"before": {"eV_against_the_top_on_the_structures_mesh": -0.37, "parting_C1–H2_Å": 1.11, "bonded": "N to 1 Mo (×2)"}, "top": {"eV_against_the_top_on_the_structures_mesh": 0.0, "parting_C1–H2_Å": 1.4, "bonded": "C to 1 Mo; H to 1 Mo; N to 1 Mo (×2)"}, "after": {"eV_against_the_top_on_the_structures_mesh": -0.87, "parting_C1–H2_Å": 2.26, "bonded": "C to 1 Mo; H to 3 Mo; N to 1 Mo (×2)"}}, "at_the_top": {"bonds_to_the_slab_Å": {"C1–Mo(s)": [2.44], "H2–Mo(s)": [1.85], "N5–Mo(s)": [2.4], "N10–Mo(s)": [2.3]}, "own_bonds_Å": {"C1–H2": 1.4, "C1–N5": 1.47, "N5–C6": 1.48, "N5–N10": 1.46}, "bader_charge_e": -0.33, "bader_charges_e": {"C1": 0.09, "N5": -0.69, "C6": 0.29, "N10": -0.72}, "work_function_eV": {"the_layer_alone": 3.64, "with_it": 2.9}, "wavenumbers_cm-1": "1034i 120 122 171 198 259 279 316 430 472 491 558 697 771 836 939 1011 1049 1082 1117 1137 1195 1281 1375 1391 1420 1430 1513 1660 2833 2891 2996 2997 3042 3155 3276", "to_the_nearest_spectators_Å": ["H3–H(l) 2.12", "H12–H(l) 2.16", "H2–H(l) 2.29"], "structure_Å": "C1 0.00 0.00 2.25; H2 -1.02 0.16 1.32; H3 0.97 0.50 2.38; H4 -0.64 0.28 3.11; N5 0.20 -1.45 2.19; C6 0.94 -1.98 3.35; H7 1.05 -3.07 3.25; H8 0.40 -1.73 4.29; H9 1.93 -1.52 3.37; N10 -1.13 -2.06 2.10; H11 -1.73 -1.71 2.87; H12 -0.99 -3.08 2.23; Mo(s) 0.06 0.70 -0.09; Mo(s) 0.97 -1.89 -0.04; Mo(s) -1.81 -1.86 -0.09; H(l) 3.07 0.43 2.07; H(l) -1.64 -5.13 2.24; H(l) -2.61 1.58 2.17"}}, "doubts": ["The barrier to getting through the layer from the gas has no estimate here, and may be what limits this step."], "run_times": ["a search for a fragment's layers with the learned potential PET-MAD (128 atoms): 2,305 s on 16 vCPUs (AMD EPYC).", "anneals by molecular dynamics, and relaxations with a learned potential, and not DFT (88 atoms): 115 s on one shared H100.", "relaxations with a learned potential, and not DFT (88 atoms): 1 s on one shared H100.", "rev-vdW-DF2 relaxation of a slab in our DFT code, 4 runs (88 atoms): 65 to 91 s each on 16 vCPUs (AMD EPYC).", "rev-vdW-DF2 single point on a slab in our DFT code, with a search for lower electronic states, 3 runs (88 to 100 atoms): 36 to 581 s each on 16 vCPUs (AMD EPYC, Intel Xeon).", "a search for a fragment's poses with the learned potential PET-MAD (76 atoms): 251 s on 16 vCPUs (AMD EPYC).", "a search for a step's saddles with the learned potential PET-MAD, 2 runs (76 to 100 atoms): 519 to 1,247 s each on 16 vCPUs (AMD EPYC, Intel Xeon).", "a search for a fragment's poses among spectators with the learned potential PET-MAD (100 atoms): 313 s on 16 vCPUs (AMD EPYC).", "rev-vdW-DF2 search for a saddle and its ends in our DFT code, with the learned potential PET-MAD choosing the steps (100 atoms): 1,530 s on 16 vCPUs (Intel Xeon).", "r²SCAN+rVV10 single point on a slab in our DFT code, with a search for lower electronic states, 2 runs (88 to 100 atoms): 167 to 230 s each on 16 vCPUs (AMD EPYC).", "optB88-vdW single point on a slab in our DFT code, with a search for lower electronic states, 2 runs (88 to 100 atoms): 41 to 165 s each on 16 vCPUs (AMD EPYC, Intel Xeon).", "RPBE single point on a slab in our DFT code, with a search for lower electronic states, 2 runs (88 to 100 atoms): 42 to 72 s each on 16 vCPUs (AMD EPYC, Intel Xeon).", "rev-vdW-DF2 force constants of an adsorbate by finite differences in our DFT code, 2 runs (100 atoms): 809 to 814 s each on 16 vCPUs (Intel Xeon)."]}